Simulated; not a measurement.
{"formula": "La5SbTe4", "space_group": "I4/mmm", "property": "electric field gradients and quadrupole couplings", "method": {"name": "r²SCAN+rVV10", "program": "dft", "known_error": "In our tests on 74 crystals, 83 quadrupole couplings of various elements lay typically 10% from the measured ones, and within 25% four times in five, though small ones can be far off."}, "notes": ["The gradients are for atoms at rest. Vzz is the tensor's principal value of largest size. A coupling is the size of eQVzz/h, for the isotope's tabulated quadrupole moment Q (Stone, IAEA, INDC(NDS)-0833, 2021). A site's number counts its element's sites in the structure's order.", "Spin–orbit coupling is left out, which can move the gradients at and beside Sb and Te. In our tests it moved some heavy elements' by next to nothing, and Bi's in Bi₂Se₃ by over half."], "caution": "Some of these results are doubtful; see the notes after them.", "values": {"sites": {"La1": {"Vzz_1e21_V_per_m2": 6.76, "asymmetry": 0.0, "isotope": "139La", "quadrupole_coupling_size_MHz": 33.7, "highest_NQR_line_MHz": 7.21}, "La2": {"Vzz_1e21_V_per_m2": null}, "La3": {"Vzz_1e21_V_per_m2": -2.49, "asymmetry": 0.0, "isotope": "139La", "quadrupole_coupling_size_MHz": 12.4, "highest_NQR_line_MHz": 2.66}, "Sb": {"Vzz_1e21_V_per_m2": -0.66, "asymmetry": 0.0, "Vzz_axis": "along c (towards a neighbouring La)", "isotope": "121Sb", "quadrupole_coupling_size_MHz": 8.62, "highest_NQR_line_MHz": 2.59}, "Te1": {"Vzz_1e21_V_per_m2": 0.33, "asymmetry": 0.0}, "Te2": {"Vzz_1e21_V_per_m2": null}}}, "structure": {"cell": {"a": 4.575, "c": 32.423}, "sites": [["La", "2a", 0, 0, 0], ["La", "4e", 0, 0, 0.2011], ["La", "4e", 0, 0, 0.4014], ["Sb", "2b", 0, 0, 0.5], ["Te", "4e", 0, 0, 0.1006], ["Te", "4e", 0, 0, 0.3008]], "relaxed_in": "r²SCAN+rVV10", "starting_structure": "a calculated one from the Alexandria database"}, "ground_state": {"method": "r²SCAN+rVV10", "program": "dft", "energy_above_hull_meV_per_atom": 6, "magnetic_order": "none"}, "notes_on_the_results": {"notes": ["In 10²¹ V/m², Vzz comes out as +0.22 (asymmetry 0.00) at La2 and +0.35 (asymmetry 0.00) at Te2. That isn't given as a value, since it changes much with the k-points.", "At Sb, a coarser mesh of k-points changes the gradient by 9%.", "By Löwdin's projections, Sb's p orbital along the axis of Vzz holds 1.30 electrons, and the two across it 1.30 each on average. These counts move charge from anions to cations, so they compare only between sites with like neighbours, and to about 0.03 electron. In our tests an imbalance of under 0.2 electron followed the gradient poorly.", "At La1, La3 and Te1, a coarser mesh of k-points may change the gradient by up to a quarter, or by 0.04 × 10²¹ V/m² where it is small."]}, "run_times": {"this_property": ["r²SCAN+rVV10 single point with electric field gradients, 2 runs (10 atoms): 20 s (675 k-points) and 28 s (1,323 k-points) on 16 vCPUs (AMD EPYC).", "r²SCAN+rVV10 single point (10 atoms, 256 k-points): 62 s on 4 vCPUs (AMD EPYC).", "Together these used 17 vCPU-minutes."]}}